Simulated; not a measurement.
{"formula": "Sr2RuNbO6", "space_group": "I4/m", "property": "magnetocrystalline anisotropy and orbital moments", "method": {"name": "r²SCAN with spin–orbit coupling, by second variation with a local stand-in for r²SCAN's exchange–correlation kernel in the spins' response", "program": "dft", "known_error": "On 20 ferromagnetic metals in our tests, given their measured structures and orders, it had the measured easy direction for 15 and the anisotropy constant within a factor of two for 10, but another order can reverse its sign."}, "notes": ["These values belong to the calculated collinear order, which may well not be the real one, and another order would have others.", "The finest k-mesh has 2,744 points, with 79 empty bands and a smearing of 0.1 eV.", "An element's sites are numbered as they come in the structure.", "The remaining notes are on the crystal's structure and ground state.", "Without a U, r²SCAN can turn an insulating oxide or halide with moments into a metal.", "r²SCAN can give a metal moments that are too large, or that the real one lacks, and can choose the wrong order."], "caution": "The crystal's structure or ground state is in some doubt; see the notes after the results.", "values": {"anisotropy_constant_MJ_per_m3": null}, "structure": {"cell": {"a": 5.59, "c": 8.038}, "sites": [["Sr", "4d", 0, 0.5, 0.25], ["Ru", "2a", 0, 0, 0], ["Nb", "2b", 0, 0, 0.5], ["O", "4e", 0, 0, 0.2535], ["O", "8h", 0.2185, 0.2851, 0]], "relaxed_in": "r²SCAN", "starting_structure": "a calculated one, made by putting other elements into a structure from the Materials Project or the Crystallography Open Database and relaxing it with the learned potential PET-OMat"}, "ground_state": {"method": "r²SCAN", "program": "dft", "energy_above_hull_meV_per_atom": 7, "magnetic_order": "ferromagnetic"}, "notes_on_the_results": {"notes": ["None of the figures below is given as a value, since it is an oxide or a halide that comes out as a metal, which is often false and then spoils the anisotropy.", "Spin–orbit coupling is added to the collinear state by second variation. In r²SCAN the spin moments within atomic spheres are Ru 0.63, Nb −0.05, O1 0.03, O2 0.05 μB. The net spin moment gives μ₀M = 0.09 T.", "The spins come out lying in the plane at right angles to c. Along c they cost 0.46 meV per magnetic atom more, so K = −0.59 MJ/m³, to within about 0.07 from the k-points and their smearing.", "Orbital moments within atomic spheres, in second variation, with the spins along c and then along a, and positive where parallel to the atom's spin: Ru 0.045 and 0.091; Nb −0.005 and −0.004; O1 0.004 and 0.001; O2 0.002 and 0.003 μB.", "The remaining notes are on the crystal's structure and ground state.", "The Ru ions lie on a symmetry axis and, by a rough count from the net moment, may have their d level partly filled. Uniform strains that split it led to no clearly lower state, but no run started from a Jahn–Teller distortion that alternates from ion to ion. So r²SCAN could have missed a gap that needs such a distortion, or an order of the orbitals or charges.", "The ground state leaves out spin–orbit coupling, which is strong on Ru, and can change or remove the moments, and with them the order and any gap."]}, "run_times": {"this_property": ["r²SCAN single point with force-theorem magnetic anisotropy, 2 runs (10 atoms, 7×7×7 k-mesh, spin-polarised): 27 s and 78 s (14×14×14 k-mesh for the non-self-consistent bands) on 16 vCPUs (AMD EPYC).", "pymatgen, Ewald sums of magnetic dipoles: 1 s on 4 vCPUs (Intel Xeon).", "Together these used 28 vCPU-minutes."]}}